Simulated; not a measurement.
{"formula": "Al3CrO6", "space_group": "Pc", "property": "spontaneous polarisation and its reversal", "method": {"name": "r²SCAN+U (U = 1 eV on Cr), by the Berry phase along a path from a relaxed non-polar structure, at 0 K", "program": "The DFT code, with our own scripts for that structure, the path, the branch and the barrier", "known_error": "In our tests on 22 ferroelectric phases, the polarisation at 0 K was typically 28% from the one measured at finite temperature and usually too high, by half or more in all five with barriers under 5 meV per atom. At worst it was 6.6 times the measured one in SrBi₂Ta₂O₉ and 3.5 times in Sn₂P₂S₆, or 1.9 and 2.3 times other published values, which we took up only after seeing those misses. No measurement tests the barrier or the field."}, "notes": ["The polarisation by this route is the change from the reference, a non-polar structure halfway to the reversed crystal, on the one branch that the Berry phase follows over 7 points of a path from there to the crystal, which are interpolated and not relaxed. It is the charge that this route carries, and one that moves other atoms, or turns whole molecules, can give another size or the opposite sign.", "The components add as vectors along the cell's oblique axes, and so aren't projections.", "The reference was relaxed with its symmetry held, and is given with its own axes, origin and order of sites.", "The shifts of the crystal's sites run from the reference to the crystal, and are measured from the mean of the O atoms.", "The reference is the top of the path. Another route could be easier.", "The ideal field comes from the path's steepest slope of the energy against the polarisation, with the whole crystal turning over at once. Real crystals switch at far lower fields, by moving the walls between domains, if they don't break down first.", "Of four far references that were found, DFT was given only the two that a learned potential, PET-OMat, chose after relaxing each itself. No value here is the potential's.", "References were sought only in the cell of the crystal's magnetic order. An antipolar order that needs a larger cell wasn't tried, and could lie far lower, even below the crystal.", "Beside a near reference, a far one is taken for the top of the polar well only where a firm path with a low barrier leads to it.", "The remaining notes are on the crystal's structure and ground state.", "In our tests on oxides, the gap in r²SCAN with a U missed measured ones by 0.5 eV on average, and was about as often too wide as too narrow.", "r²SCAN+U can choose the wrong magnetic order, or give one to a crystal that really has none."], "caution": "Some of these results are doubtful; see the notes after them.", "values": {"spontaneous_polarisation_μC_per_cm2": null, "switching_barrier_upper_bound_meV_per_atom": 217, "polar_well_depth_upper_bound_meV_per_atom": 217, "ideal_switching_field_upper_bound_MV_per_cm": 53.4, "polarisation_by_this_route_μC_per_cm2": 115, "its_components_along_the_axes_μC_per_cm2": {"a": -90.7, "c": 62.1}, "quanta_between_branches_μC_per_cm2": {"a": 47.1, "c": 64.4}, "shifts_along_the_polarisation_Å": {"Al1": 0.84, "Al2": 0.25, "Al3": 0.88, "Cr": 0.22, "O1": 0.0, "O2": 0.0, "O3": 0.0, "O4": 0.0, "O5": 0.01, "O6": -0.01}, "reference_band_gap_eV": 3.2, "reference_energy_above_the_crystal_meV_per_atom": 217, "reference_structure": {"space_group": "P2/c", "cell": {"a": 5.255, "b": 4.939, "c": 7.235, "beta": 94.94}, "sites": [["Al", "2a", 0, 0, 0], ["Al", "2e", 0, 0.4991, 0.25], ["Al", "2f", 0.5, 0.9969, 0.25], ["Cr", "2b", 0.5, 0.5, 0], ["O", "2e", 0, 0.1466, 0.25], ["O", "2f", 0.5, 0.3485, 0.25], ["O", "4g", 0.1705, 0.3164, 0.925], ["O", "4g", 0.3175, 0.1697, 0.5732]]}}, "structure": {"cell": {"a": 5.186, "b": 4.821, "c": 7.096, "beta": 95.73}, "sites": [["Al", "2a", 0, 0.0016, 0], ["Al", "2a", 0.09, 0.4976, 0.7058], ["Al", "2a", 0.4932, 0.4983, 0.5025], ["Cr", "2a", 0.595, 0.0019, 0.2031], ["O", "2a", 0.141, 0.3429, 0.9496], ["O", "2a", 0.2842, 0.1994, 0.5972], ["O", "2a", 0.442, 0.3623, 0.2573], ["O", "2a", 0.6478, 0.1643, 0.9551], ["O", "2a", 0.7945, 0.3099, 0.599], ["O", "2a", 0.9555, 0.154, 0.2581]], "relaxed_in": "r²SCAN+U (U = 1 eV on Cr)", "starting_structure": "a calculated one from the Materials Project"}, "ground_state": {"method": "r²SCAN+U", "program": "dft", "energy_above_hull_meV_per_atom": 17, "magnetic_order": "antiferromagnetic"}, "notes_on_the_results": {"notes": ["The polarisation is given as this route's and not as the crystal's, since the crystal nearly has a centre of symmetry but for the order of its elements. The route takes ions to other sites, and the crystal's own distortion may give far less.", "The path has a gap at every point that was calculated.", "Another reference, in space group P2/c, lies 326 meV per atom above the crystal. Its unrelaxed path's barrier is 326 meV per atom. By that route the polarisation would be 124 μC/cm² along [1 0 −0.5], since other atoms end in other places, and so more or less charge is carried across the crystal.", "The search went on to far references, which take a large shear, or a shift of over 1.2 Å for some atom or 0.56 Å as a root mean square. Their paths' values are printed only for comparison, since a real crystal may well not switch by so long a route.", "A far one, in space group P-1, lies 72.3 meV per atom above the crystal. Its unrelaxed path's barrier is 649 meV per atom, and it carries 4.3 μC/cm²."]}, "run_times": {"this_property": ["r²SCAN+U relaxation, 6 runs (40 atoms, spin-polarised): from 14 s (30 k-points, 2 steps) to 73 s (36 k-points, 15 steps) on 16 vCPUs (AMD EPYC), summing to 3.4 min.", "r²SCAN+U single point, 4 runs (40 atoms, spin-polarised): from 20 s (108 k-points) to 54 s (120 k-points) on 16 vCPUs (AMD EPYC), summing to 2.1 min.", "r²SCAN+U single point with band energies, 6 runs (40 atoms, spin-polarised): from 20 s (108 k-points, bands at 10 k-points) to 64 s (120 k-points, bands at 114 k-points) on 16 vCPUs (AMD EPYC), summing to 3.8 min.", "r²SCAN+U single point with Berry-phase polarisation, 32 runs (40 atoms, 4×4×4 k-mesh, spin-polarised): 15 to 45 s each on 16 vCPUs (AMD EPYC), summing to 16 min.", "The learned potential PET-OMat, screening of polarisation-switching paths (40 atoms, 4 paths): 53 s on 4 vCPUs (AMD EPYC).", "Together these used 6.7 vCPU-hours."]}}